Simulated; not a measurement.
{"formula": "HfZr3Pd12", "space_group": "P4/mmm", "property": "plasma frequency and Fermi velocity", "method": {"name": "r²SCAN", "program": "The DFT code and BoltzTraP2 26.3.1", "known_error": "In our tests on 28 metals, its plasma frequencies missed the measured ones by 13% in the median and were mostly too high, most of all in the magnets Fe and FeSn, at 1.7 and 2.6 times the measured."}, "notes": ["BoltzTraP2 interpolated the bands from 1309 irreducible k-points. The sums over the Fermi surface are at 300 K, without spin–orbit coupling. The plasma frequency is Drude's, unscreened. All electrons are taken to have one mean free path λ, which isn't calculated. Correlations that make electrons heavier are left out."], "values": {"plasma_frequency_eV": 2.46, "rms_fermi_velocity_1e5_m_per_s": 3.67, "resistivity_times_mean_free_path_1e-16_ohm_m2": 40.2, "lowest_plasma_frequency_eV": 2.21, "highest_plasma_frequency_eV": 2.57, "resistivity_times_mean_free_path_along_best_axis_1e-16_ohm_m2": 36.9, "resistivity_times_mean_free_path_along_worst_axis_1e-16_ohm_m2": 48.8}, "structure": {"cell": {"a": 3.992, "c": 15.993}, "sites": [["Hf", "1a", 0, 0, 0], ["Zr", "1b", 0, 0, 0.5], ["Zr", "2g", 0, 0, 0.2496], ["Pd", "1c", 0.5, 0.5, 0], ["Pd", "1d", 0.5, 0.5, 0.5], ["Pd", "2h", 0.5, 0.5, 0.2492], ["Pd", "4i", 0, 0.5, 0.124], ["Pd", "4i", 0, 0.5, 0.3747]], "relaxed_in": "r²SCAN", "starting_structure": "a calculated one from the Alexandria database"}, "ground_state": {"method": "r²SCAN", "program": "dft", "energy_above_hull_meV_per_atom": 25, "magnetic_order": "none"}, "notes_on_the_results": {"notes": ["The plasma frequency is 2.57 eV in the ab plane and 2.21 along c, with a root mean square of 2.46. On their own k-mesh, these sums have 0.27 states per eV and atom at the Fermi level.", "The resistivity times λ is 36.9 × 10⁻¹⁶ Ω m² in the ab plane and 48.8 along c, with a harmonic mean of 40.2."]}, "run_times": {"this_property": ["r²SCAN single point with band energies, 11 runs (16 atoms, 196 k-points): from 19 s (bands at 98 k-points) to 79 s (bands at 320 k-points) on 16 vCPUs, summing to 7.8 min.", "BoltzTraP2, band interpolation and Boltzmann transport, 5 runs (16 atoms, 10 bands): from 10 s (40 irreducible k-points) to 28 s (1,309 irreducible k-points) on 4 vCPUs (AMD EPYC), summing to 78 s.", "Together these used 2.2 vCPU-hours."]}}